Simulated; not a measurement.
{"formula": "InSnTe", "space_group": "R-3m", "property": "one free layer's structure and bands, and the energy to peel it off the crystal", "method": {"name": "r²SCAN+rVV10, with HSE06 for the gap that is marked so", "program": "dft", "known_error": "In our tests its exfoliation energies lay within the wide scatter of measurements for three crystals and 35% under the one measurement for a fourth, the gaps of 11 monolayers were on average a fifth narrower than tunnelling spectra give on a substrate (which itself narrows them), and the ionisation energies of three dichalcogenides were within 0.15 eV of the usual values on a substrate, so that with the narrow gaps their affinities came out 0.4 to 0.6 eV too large, while wide-gap BN's ionisation energy was 1.5 eV too small. Those tests were all without HSE06."}, "notes": ["The layer's other figures leave out spin–orbit coupling.", "The shortest contact between the crystal's layers is Te–Te.", "The layer was relaxed with about 14 Å of vacuum between its images, keeping its symmetry, and wasn't tested for distortions or unstable vibrations. Its cell is converged to about 0.3% by its stress, with any steps made between relaxations in fixed cells.", "The space group and the ground state are the bulk crystal's, as are the sizes of the errors in the later notes, though their warnings about the method hold for the layer too."], "caution": "Some of these results are doubtful; see the notes after them.", "structure": {"free_layer": {"layer_group_in_its_standard_setting": "p-3m1", "cell": {"a": 4.443, "b": 4.443, "gamma": 120.0}, "columns": ["element", "x", "y", "height_Å"], "atoms": [["In", 0.3333, 0.6667, -3.307], ["In", 0.6667, 0.3333, 3.307], ["Sn", 0.3333, 0.6667, -0.517], ["Sn", 0.6667, 0.3333, 0.517], ["Te", 0.0, 0.0, -4.609], ["Te", 0.0, 0.0, 4.609]], "relaxed_in": "r²SCAN+rVV10"}, "bulk_crystal": {"cell": {"a": 4.45, "c": 37.613}, "sites": [["In", "6c", 0, 0, 0.2454], ["Sn", "6c", 0, 0, 0.3197], ["Te", "6c", 0, 0, 0.1224]], "relaxed_in": "r²SCAN+rVV10", "starting_structure": "a calculated one, made by putting other elements into a structure from the Materials Project or the Crystallography Open Database and relaxing it with the learned potential PET-OMat"}}, "values": {"exfoliation_energy_meV_per_Å2": 14.9, "exfoliation_energy_meV_per_atom": 43, "exfoliation_energy_from_a_better_stacking_meV_per_Å2": 15.4, "layer_band_gap_eV": 0.61, "layer_gap_is_direct": true, "layer_valence_top_at": "Γ", "layer_conduction_bottom_at": "Γ", "layer_band_gap_hse06_eV": 0.86, "layer_band_gap_with_spin_orbit_eV": 0.4, "layer_ionisation_energy_eV": 4.88, "layer_electron_affinity_eV": 4.27, "layer_magnetic_order": "none", "layer_thickness_between_outermost_nuclei_Å": 9.22, "layer_strain_when_freed_percent": -0.2, "layer_spacing_in_the_crystal_Å": 12.54, "shortest_contact_between_layers_Å": 4.21}, "ground_state": {"method": "r²SCAN+rVV10", "program": "dft", "energy_above_hull_meV_per_atom": 16, "magnetic_order": "none"}, "notes_on_the_results": {"notes": ["By an estimate from runs of rigid layers, the crystal would gain 0.5 meV/Å² by sliding its layers to another stacking.", "Where the edges lie is less sure than the gap, since other valleys may come close.", "In HSE06, by the DFT code, at the same positions and without spin–orbit coupling, the layer's gap is 0.86 eV, direct or nearly so. The crystal's gap in HSE06 is 0.33 eV.", "In the DFT code's r²SCAN+rVV10, the layer's gap is 0.40 eV with spin–orbit coupling and 0.61 eV without.", "The remaining notes are on the crystal's structure and ground state.", "In r²SCAN+rVV10, a gap as narrow as this crystal's is often half the real one, or less."]}, "run_times": {"this_property": ["r²SCAN+rVV10 single point, 5 runs (6 atoms, 1,014 k-points): 15 to 23 s each on 16 vCPUs (AMD EPYC), summing to 89 s.", "r²SCAN+rVV10 single point, 3 runs (6 atoms, cell with vacuum): from 9 s (36 k-points) to 19 s (169 k-points) on 4 vCPUs (AMD EPYC), summing to 40 s.", "r²SCAN+rVV10 relaxation in a fixed cell, 3 runs (6 atoms, 169 k-points, cell with vacuum): from 8 s (2 steps) to 9 s (4 steps) on 16 vCPUs (AMD EPYC), summing to 25 s.", "r²SCAN+rVV10 single point with band energies, 4 runs (6 atoms, 49 k-points, cell with vacuum): from 13 s to 24 s (both of those: bands at 38 k-points) on 4 vCPUs (AMD EPYC), summing to 66 s.", "HSE06 single point with band energies, 4 runs (6 atoms): from 18 s (100 k-points, bands at 2 k-points) to 30 s (100 k-points, bands at 3 k-points) on 16 vCPUs (AMD EPYC), summing to 93 s.", "r²SCAN+rVV10+SOC single point with band energies, 2 runs (6 atoms, 36 k-points, cell with vacuum): 12 s (bands at 8 k-points) and 16 s (with a search for the band edges over many further k-points) on 16 vCPUs (AMD EPYC).", "Together these used 70 vCPU-minutes."]}}